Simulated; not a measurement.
{"material": "amorphous As₂₆Te₅₀Se₂₄", "nominal_atomic_percent": {"As": 26.0, "Se": 24.0, "Te": 50.0}, "how_its_cells_were_made": "A learned potential (a NEP) cooled 6 melts of about 100 atoms (starting temperature 1200 K) at 0.7 K/ps, under 0.3 GPa, and another, PET-MAD, annealed them. VASP, in r²SCAN+rVV10 without spin, then relaxed each glass's atoms and volume at 0 K. The melts were cooled under a load, which was chosen to bring six trial glasses near their measured densities. So fast a quench leaves more disorder than a real glass has, and the composition may really crystallise or unmix.", "cell": "Number 4 of 6. One cell's values scatter about the glass's.", "atoms_in_the_cell": {"As": 26, "Se": 24, "Te": 50}, "structure": {"method": "A learned potential's quench, last relaxed in r²SCAN+rVV10 by our DFT code.", "cubic_cell_side_angstrom": 14.795, "positions_angstrom": {"As": [[3.45, 10.04, 1.39], [0.21, 0.59, 14.41], [9.33, 2.2, 8.18], [4.68, 6.92, 14.16], [14.29, 10.91, 8.69], [0.91, 2.89, 11.12], [8.27, 0.12, 7.27], [5.48, 12.86, 10.43], [3.29, 3.14, 14.07], [4.42, 1.15, 5.45], [8.95, 2.31, 0.71], [7.29, 9.06, 3.69], [2.01, 5.85, 9.08], [7.37, 0.86, 5.08], [11.91, 6.03, 11.1], [12.99, 9.02, 9.64], [3.15, 11.86, 13.04], [8.26, 13.56, 2.48], [3.49, 14.69, 1.71], [6.35, 7.81, 6.98], [0.38, 14.0, 2.66], [8.32, 12.12, 13.05], [0.31, 7.27, 7.92], [5.36, 6.77, 10.46], [7.83, 6.14, 1.22], [11.44, 1.79, 0.44]], "Se": [[0.01, 4.75, 9.92], [5.77, 8.87, 9.12], [7.08, 12.4, 4.31], [10.08, 12.02, 2.12], [6.37, 0.77, 8.55], [0.47, 13.08, 0.4], [11.63, 2.33, 7.43], [12.88, 7.14, 12.98], [5.73, 5.08, 0.57], [4.76, 3.65, 12.18], [1.31, 4.13, 13.14], [3.7, 14.08, 4.16], [4.97, 10.91, 11.77], [9.42, 0.45, 3.82], [5.27, 8.49, 1.15], [5.46, 9.32, 5.31], [7.63, 6.66, 3.59], [1.24, 11.74, 11.42], [9.73, 14.0, 13.62], [2.36, 9.82, 14.07], [9.18, 4.31, 2.07], [6.35, 7.61, 12.54], [9.68, 6.62, 11.81], [8.76, 3.5, 13.42]], "Te": [[1.45, 8.58, 2.58], [13.09, 10.78, 3.69], [13.53, 0.06, 12.26], [12.79, 6.77, 3.41], [7.78, 1.93, 11.67], [7.64, 3.45, 5.51], [13.12, 10.04, 0.93], [5.69, 1.39, 1.37], [12.49, 2.07, 2.83], [14.56, 8.63, 11.7], [11.73, 4.21, 5.62], [0.32, 1.2, 5.35], [4.46, 3.06, 3.55], [9.21, 6.75, 7.8], [0.67, 5.95, 5.65], [2.85, 7.46, 10.98], [5.1, 12.57, 0.74], [3.5, 2.67, 10.17], [4.47, 6.01, 7.09], [12.54, 3.98, 14.39], [11.87, 13.85, 7.31], [2.0, 2.41, 2.43], [2.68, 0.62, 13.47], [9.46, 9.19, 5.13], [12.36, 11.11, 6.86], [6.2, 14.43, 13.7], [9.95, 0.78, 10.33], [5.3, 12.04, 7.93], [5.85, 3.38, 7.69], [9.98, 10.06, 13.31], [8.17, 12.4, 10.21], [1.28, 6.55, 0.66], [2.3, 13.79, 10.26], [8.48, 10.4, 0.93], [11.92, 6.3, 7.4], [2.64, 12.96, 7.68], [2.95, 7.18, 4.72], [2.38, 2.36, 6.73], [11.22, 10.78, 10.53], [14.41, 14.7, 7.78], [8.76, 11.74, 6.08], [8.66, 9.68, 9.58], [1.44, 9.58, 7.5], [0.85, 11.8, 4.04], [12.61, 14.11, 3.38], [12.1, 12.99, 13.73], [11.34, 7.96, 1.43], [12.14, 3.43, 11.72], [8.62, 5.15, 10.02], [14.7, 4.88, 2.37]]}}, "density": {"method": "The volume that VASP's r²SCAN+rVV10 gave after the learned potential's quench.", "known_error": "It was about 4% under the measured density in 32 chalcogenide glasses and films.", "g_per_cm3": 5.24}, "thermal_conductivity": {"method": "Calculated by the harmonic theory of Allen and Feldman, in r²SCAN+rVV10 without spin, by our plane-wave PAW DFT code. That relaxed the cell's atoms again at its volume, to 0.003 eV/Å, and found its force constants by perturbation theory, at 300 eV and Γ. They were interpolated to 4×4×4 wavevectors, with the long-ranged forces of the Born charges. A mode's diffusivity sums its couplings to the others by the heat flux, and we gave that sum's delta function a Gaussian's standard deviation of 0.3 meV, which is four spacings of the lower half of the modes. The modes have Bose–Einstein statistics, and the structure is frozen at every temperature. Anharmonicity, the long free paths of sound waves, any electrons' heat and a film's interfaces are left out.", "known_error": "It usually reads low, and it failed its check on changes. For about 35 chalcogenide glasses and films at room temperature, it gave a median of about 0.75 of the measured value, and 0.6 to 1.15 for eight in ten. Most bulk selenides read about 0.7, as did Ge₂Sb₂Te₅, the best-measured film, while one laboratory's films and two Te-rich glasses mostly read high. It followed the changes among bulk Ge–Ga–Se glasses, but among like tellurides it did worse than assuming none. Other temperatures are unchecked, and many such glasses soften or crystallise below 600 K.", "at_300_k_w_per_m_k": 0.142, "along_x_y_and_z_at_300_k_w_per_m_k": [0.14, 0.135, 0.151], "by_temperature_w_per_m_k": {"100 K": 0.133, "150 K": 0.138, "200 K": 0.14, "250 K": 0.141, "300 K": 0.142, "400 K": 0.143, "500 K": 0.143, "600 K": 0.143}}, "dielectric_response": {"method": "Perturbation theory in r²SCAN+rVV10 by our DFT code, on one shifted k-point, with the ions' part from the harmonic modes at Γ. One soft mode can dominate that part in a cell.", "known_error": "These weren't checked against measurements, and defect levels in a quenched cell's gap can inflate them. In 99 chalcogenide cells the electronic constant was a median 6% above that of a method in VASP, and the static one 9%. In this cell, the program warned that the k-points may be too few for this response.", "electronic_dielectric_constant": 14.6, "static_dielectric_constant": 25.5, "mean_born_charges_e": {"As": 1.63, "Se": -1.38, "Te": -0.18}}, "run_times": ["r²SCAN+rVV10 relaxation, perturbation theory with a field and Allen–Feldman sums in our DFT code (100 atoms): 2,924 s on 16 vCPUs (AMD EPYC)."]}